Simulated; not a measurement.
{"reaction": "Ti(vinyl)Cl3 → TiCl3 + vinyl", "what": "Loss of vinyl from trichloro(vinyl)titanium as a radical, in the gas", "ligands": {"vinyl": "vinyl"}, "about": "Each species is calculated as one uncharged molecule in vacuum, in its lowest form found, whatever its form in a real solid, liquid or vapour. Molecules are chosen to fill series, and some have never been made.", "series": ["Loss of vinyl from M(vinyl)Cl3 as a radical, in the gas", "Loss of X from TiCl3X as a radical, in the gas", "Loss of vinyl from Ti(vinyl)Z3 as a radical, in the gas"], "method": {"program": "The DFT code, in Gaussian basis sets, with all electrons and scalar relativity (X2C).", "structures": "Shapes, conformers and spins were searched with the learned potential OrbMol-v2. The lowest few of each spin were then relaxed in PBE0-D3(BJ), which also gave the harmonic vibrations. That used x2c-TZVPPall on C and H, and the energies' basis on other atoms.", "energies": "Single points on those structures, each with a search for lower electronic states, in x2c-TZVPPall (quadruple zeta from K on) with added diffuse functions, and with no counterpoise correction. Open shells are unrestricted, and so is a singlet where that lowers it. Each species has the spin that is lowest in ωB97M-V, which is the main method. ωB97M(2) is a double hybrid. Its second-order term can fail badly for a partly filled d shell, above all in the first row.", "CCSD(T)": "On restricted Hartree–Fock orbitals, in x2c-TZVPPall, plus MP2's change on going to x2c-QZVPPall with added diffuse functions. Hf to Hg instead have cc-pwCVTZ-PP and cc-pwCVQZ-PP, with core potentials. The valence is correlated, with any shells just under it, and the rest is frozen. It isn't extrapolated to a complete basis.", "thermal_terms": "An ideal gas at 1 bar, of rigid rotors with PBE0-D3(BJ)'s unscaled harmonic vibrations. The entropy of modes under about 100 cm⁻¹ is damped by Grimme's formula. Only one conformer counts, so entropies and free energies of floppy molecules are rough. All the methods share these terms, and the spin–orbit shift.", "charges_and_bond_orders": "Intrinsic charges and spin populations come from the DFT code's own form of intrinsic atomic orbitals, and bond orders are Wiberg–Mayer indices in similar orbitals.", "spin_orbit_coupling": "Only degenerate radicals' first-order lowering is counted, from their PBE0 orbitals, or for a free atom from the DFT code's built-in PBE atom."}, "check_against_measurements": "This reaction counts as unchecked, as the check had too few cases like it. On 30 measured transition metals' bond enthalpies (nearly all to F, Cl or methyl, and none of them to Zr or Hf), ωB97M-V is off by a mean of 18 kJ/mol (4.8%), and passes the marks that were set beforehand.", "check_of_the_search": "Of 139 random reactions that were searched again, with 2.5 times the effort and other random starts, 0 of 263 species and 2 of 32 saddles came out over 4 kJ/mol lower. The largest fall in a barrier was 41 kJ/mol (13%). The reaction enthalpies moved by a mean of 0.1 kJ/mol (0.04%). That leaves out 1 whose repeat hadn't ended.", "products_less_reactants": {"enthalpy_at_298_K_kJ_per_mol": {"ωB97M-V": 232.7, "PBE0-D3(BJ)": 240.1, "r²SCAN-D4": 254.8, "ωB97M(2)": 254.5, "CCSD(T)": 256.9}, "agreement": "The 5 values agree on its sign. They span 24 kJ/mol, or 10% of ωB97M-V's.", "its_parts_kJ_per_mol": {"ωB97M-V electronic energy": 243.6, "spin–orbit shift": 0.0, "PBE0-D3(BJ) zero-point energy": -13.0, "heating to 298 K": 2.1}, "PBE0-D3(BJ)_entropy_at_298_K_J_per_mol_K": 165, "ωB97M-V_Gibbs_energy_at_1_bar_kJ_per_mol": {"298 K": 183, "500 K": 149, "700 K": 116}, "D3(BJ)_dispersion's_part_of_PBE0's_value_kJ_per_mol": 12.8}, "the_broken_bond_in_PBE0-D3(BJ)": {"ligand": "vinyl", "distances_Å": {"Ti–C": 2.012}, "bond_order": 0.93, "relaxed_force_constant_N_per_m": 231, "ligand's_intrinsic_charge_e": -0.22, "ligand's_Bader_charge_e": -0.35, "electronic_energy_to_part_the_unrelaxed_fragments_kJ_per_mol": 286, "their_relaxation_afterwards_kJ_per_mol": {"the rest": -17, "the ligand": -17}}, "ceilings_on_the_rate": {"method": "A rough ceiling, as no path was searched: the equilibrium constant, times the rate at which the two products would rejoin if every collision of hard spheres 5 Å across did so, and at most kT/h. A barrier to rejoining, a change of spin or the need to line up makes the real rate lower, perhaps by powers of ten. It's the forward rate alone, in the high-pressure limit, so a small molecule at a reactor's pressure can be far slower, and a surface far faster. The rates aren't checked against measurements, and an error of 10 kJ/mol changes one 8-fold at 300 °C. The methods share their entropies, whose error can be tenfold too, and isn't in the spread.", "200 °C": {"log10_of_the_rate_per_s": {"ωB97M-V": -7.1, "PBE0-D3(BJ)": -7.9, "r²SCAN-D4": -9.5, "ωB97M(2)": -9.5, "CCSD(T)": -9.8}, "spread_across_methods_in_powers_of_ten": 2.7, "in_ωB97M-V": {"set_by": "the products' parting", "ΔH_kJ_per_mol": 231, "log10_of_the_prefactor_of_exp(−ΔH/RT)_per_s": 18.4}}, "300 °C": {"log10_of_the_rate_per_s": {"ωB97M-V": -2.7, "PBE0-D3(BJ)": -3.3, "r²SCAN-D4": -4.7, "ωB97M(2)": -4.6, "CCSD(T)": -4.9}, "spread_across_methods_in_powers_of_ten": 2.2, "in_ωB97M-V": {"set_by": "the products' parting", "ΔH_kJ_per_mol": 230, "log10_of_the_prefactor_of_exp(−ΔH/RT)_per_s": 18.3}}, "400 °C": {"log10_of_the_rate_per_s": {"ωB97M-V": 0.5, "PBE0-D3(BJ)": -0.1, "r²SCAN-D4": -1.3, "ωB97M(2)": -1.2, "CCSD(T)": -1.4}, "spread_across_methods_in_powers_of_ten": 1.9, "in_ωB97M-V": {"set_by": "the products' parting", "ΔH_kJ_per_mol": 229, "log10_of_the_prefactor_of_exp(−ΔH/RT)_per_s": 18.2}}}, "species": [{"species": "Ti(vinyl)Cl3", "name": "trichloro(vinyl)titanium", "formula": "C2H3Cl3Ti", "spin": "singlet", "starts_relaxed": {"by the learned potential": 24, "by DFT, until clearly higher": 2}, "in_PBE0-D3(BJ)": {"bonds_to_the_centre": [{"ligand": "vinyl", "count": 1, "distances_Å": {"Ti–C": 2.012}, "bond_order": 0.93, "relaxed_force_constant_N_per_m": 231, "ligand's_intrinsic_charge_e": -0.22}, {"ligand": "Cl", "count": 3, "distances_Å": {"Ti–Cl": 2.176}, "bond_order": 1.03, "relaxed_force_constant_N_per_m": 254, "ligand's_intrinsic_charge_e": -0.33}], "angles_degrees": {"C–Ti–Cl": [105, 108], "Cl–Ti–Cl": [112, 113]}, "centre's_charge_e": {"intrinsic": 1.23, "Bader": 2.02}, "dipole_moment_D": 2.09, "highest_filled_level_eV": -8.62, "orbital_gap_eV": 5.34, "zero_point_energy_kJ_per_mol": 119.1, "entropy_at_298_K_J_per_mol_K": 402, "strongest_harmonic_infrared_bands_[cm⁻¹,km/mol]": [[393, 20], [510, 308], [564, 103], [1013, 33], [1428, 24]], "atoms_Å": "Ti 0.000 0.000 0.000; C 2.042 -2.001 0.805; C 0.886 -1.797 0.174; H 2.488 -2.991 0.875; H 2.594 -1.197 1.278; H 0.368 -2.641 -0.286; Cl -0.152 0.331 -2.145; Cl -1.948 -0.252 0.936; Cl 1.260 1.465 1.012"}}, {"species": "TiCl3", "name": "titanium trichloride", "formula": "Cl3Ti", "spin": "doublet", "⟨S²⟩_in_ωB97M-V": 0.753, "starts_relaxed": {"by the learned potential": 16, "by DFT, until clearly higher": 5}, "in_PBE0-D3(BJ)": {"bonds_to_the_centre": [{"ligand": "Cl", "count": 3, "distances_Å": {"Ti–Cl": 2.19}, "bond_order": 0.99, "relaxed_force_constant_N_per_m": 248, "ligand's_intrinsic_charge_e": -0.4}], "angles_degrees": {"Cl–Ti–Cl": [120]}, "centre's_charge_e": {"intrinsic": 1.18, "Bader": 1.81}, "centre's_intrinsic_spin_population": 1.08, "dipole_moment_D": 0.0, "highest_filled_level_eV": -7.67, "orbital_gap_eV": 4.49, "zero_point_energy_kJ_per_mol": 9.9, "entropy_at_298_K_J_per_mol_K": 333, "strongest_harmonic_infrared_bands_[cm⁻¹,km/mol]": [[503, 340]], "atoms_Å": "Ti 0.000 0.000 0.000; Cl 0.498 -2.129 0.122; Cl -1.982 0.623 -0.694; Cl 1.484 1.506 0.572"}}, {"species": "vinyl", "name": "vinyl radical", "formula": "C2H3", "smiles": "[CH]=C", "spin": "doublet", "⟨S²⟩_in_ωB97M-V": 0.762}], "run_times": ["search over shapes, conformers and spins, with the learned potential OrbMol-v2, 3 runs (4 to 9 atoms): 14 to 39 s each on 4 vCPUs (AMD EPYC).", "PBE0-D3(BJ) relaxations and vibrations, in the DFT code, 3 runs (4 to 9 atoms): 19 to 396 s each on 4 vCPUs (AMD EPYC).", "single points in four functionals, with PBE0's charges and bond orders, in the DFT code, 3 runs (4 to 9 atoms): 16 to 118 s each on 4 vCPUs (AMD EPYC).", "CCSD(T) in a triple-zeta basis, and MP2 in a quadruple-zeta one, in the DFT code (9 atoms): 87 s on 16 vCPUs (AMD EPYC).", "CCSD(T) in a triple-zeta basis, and MP2 in a quadruple-zeta one, in the DFT code (4 atoms): 104 s on 8 vCPUs (AMD EPYC).", "CCSD(T) in a triple-zeta basis, and MP2 in a quadruple-zeta one, in the DFT code (5 atoms): 8 s on 4 vCPUs (AMD EPYC).", "PBE0-D3(BJ) single points of the two unrelaxed fragments, in the DFT code (4 atoms): 17 s on 4 vCPUs (AMD EPYC)."]}